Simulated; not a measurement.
{"formula": "La2ScZn3", "space_group": "P6_3/mmc", "property": "Bader charges", "method": {"name": "r²SCAN, with Bader's analysis of the density", "program": "our DFT code", "known_error": "In our tests on over 100 crystals, our DFT code's and VASP's mean charges of an element differed by 0.01 e in the median, and by about 0.3 e at most, in perchlorates, where our DFT code's match a calculation with all the electrons."}, "notes": ["A Bader charge is not an oxidation state: in a salt it's usually smaller, and in an alloy it also counts how the atoms share the space.", "Our own script averages the atoms' charges, and gives any maximum of the density on a bond between two like atoms of a non-metal or metalloid to those atoms.", "Electrons between the atoms, as in an electride, count as an atom's unless the density has a maximum there."], "values": {"mean_charges_e": {"La": 0.97, "Sc": 1.18, "Zn": -1.04}, "mean_basin_volumes_Å3": {"La": 25.4, "Sc": 14.7, "Zn": 24.1}}, "structure": {"cell": {"a": 5.898, "c": 9.151}, "sites": [["La", "4f", "1/3", "2/3", 0.0731], ["Sc", "2a", 0, 0, 0], ["Zn", "6h", 0.8224, 0.6448, 0.25]], "relaxed_in": "r²SCAN", "starting_structure": "a calculated one from the Alexandria database"}, "ground_state": {"method": "r²SCAN", "program": "our DFT code", "energy_above_hull_meV_per_atom": 88, "magnetic_order": "none"}, "run_times": {"this_property": ["Our DFT code, r²SCAN single point with Bader charges (12 atoms, 486 k-points): 37 s on 4 vCPUs (AMD EPYC)."]}}